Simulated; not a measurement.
{"formula": "ScCrN2", "space_group": "R-3m", "property": "dielectric response", "method": {"name": "r²SCAN finite displacements for the vibrations and the Born charges, by forces and Berry phases, and HSE06 perturbation theory for the electronic permittivity, at 0 K, in its magnetic order and averaged over that order's domains", "program": "dft", "known_error": "In our tests of this method on magnetic insulators in which HSE06 gave a value, most of them with a U, the electronic permittivity was typically 5% from the measured one (12 crystals, whose mean errors reached 10%), and the static one typically 7% (15, many measured at room temperature, whose mean errors reached 21%)."}, "notes": ["Perturbation theory here doesn't take r²SCAN with spin, so the electronic permittivity is HSE06's, on the same structure.", "The indices and the reflectance, at normal incidence, hold well below the gap and above the vibrations, and the polarisability is by Clausius and Mossotti's relation. A single permittivity is a mean over directions, and the single index and the reflectance follow from the mean electronic permittivity. The principal indices are listed lowest first, and the birefringence is their spread.", "Tensors have x along a and y in the plane of a and b, and a Born tensor is that of the atom at its site's listed position, with a row for each direction of the field.", "The listed frequencies are harmonic, at Γ and transverse, with each degenerate set given once. Stability away from Γ wasn't calculated.", "The remaining notes are on the crystal's structure and ground state.", "r²SCAN can choose the wrong magnetic order, or give one to a crystal that really has none."], "caution": "Some of these results are doubtful; see the notes after them.", "structure": {"cell": {"a": 3.064, "c": 14.709}, "sites": [["Sc", "3a", 0, 0, 0], ["Cr", "3b", 0, 0, 0.5], ["N", "6c", 0, 0, 0.2449]], "relaxed_in": "r²SCAN", "starting_structure": "a calculated one from the Alexandria database"}, "values": {"static_permittivity": 21.8, "electronic_permittivity": 9.06, "ionic_permittivity": 12.8, "refractive_index": 3.01, "principal_refractive_indices": [2.998, 3.016, 3.016], "birefringence": 0.018, "reflectance_below_the_gap": 0.251, "electronic_polarisability_Å3_per_formula_unit": 6.94, "static_permittivity_tensor": [[21.0, 0, 0], [0, 21.0, 0], [0, 0, 23.4]], "electronic_permittivity_tensor": [[9.1, 0, 0], [0, 9.1, 0], [0, 0, 8.99]], "born_charges_e": [{"site": "Sc", "mean": 4.42, "tensor": [[4.0, 0, 0], [0, 4.0, 0], [0, 0, 5.28]]}, {"site": "Cr", "mean": 2.19, "tensor": [[2.64, 0, 0], [0, 2.64, 0], [0, 0, 1.3]]}, {"site": "N", "mean": -3.31, "tensor": [[-3.32, 0, 0], [0, -3.32, 0], [0, 0, -3.29]]}], "infrared_active_frequencies_cm-1": [222, 394, 461, 490], "permittivity_that_each_adds": [1.11, 2.09, 2.73, 6.83], "other_optical_frequencies_cm-1": [532, 664], "highest_polar_longitudinal_frequency_cm-1": 718}, "ground_state": {"method": "r²SCAN", "program": "dft", "energy_above_hull_meV_per_atom": 0, "magnetic_order": "antiferromagnetic"}, "notes_on_the_results": {"notes": ["Of the 12.8 that the ions add to the mean permittivity, 6.83 comes from the vibration at 490 cm⁻¹ (kinetic energy 77% N and 14% Cr), 2.73 from that at 461 cm⁻¹ (69% N and 30% Cr) and 2.09 from that at 394 cm⁻¹ (64% Sc and 28% Cr). The lowest vibration that adds 0.1 or more is at 222 cm⁻¹ (56% Sc and 44% Cr), and adds 1.11. The polar vibrations' mean frequency, weighted by what each adds and taken over inverse squares, is 406 cm⁻¹.", "The lowest optical vibration's kinetic energy is 56% Sc and 44% Cr, and the highest one's 100% N.", "Where the gap without exact exchange is narrow or closed, as it is here, HSE06's electronic permittivity can be far off.", "Whether it has a gap depends on its magnetic state, since it is a metal in at least one other that was tried.", "The structure's symmetry forbids piezoelectricity.", "For comparison, the crystal was relaxed again and calculated wholly in PBEsol, with a U of 2.8 eV on Cr. Its volume there is 1.0% smaller. Its gap on the k-mesh is then 1.47 eV. That gives a mean electronic permittivity of 11.95 and a static one of 24.8, with the lowest vibration at 224 cm⁻¹. That relaxation, and any run in PBEsol with phonons or Berry phases, count in this record's times, but not in its values.", "The remaining notes are on the crystal's structure and ground state.", "A non-collinear magnetic order, of which none was calculated, is likely to be lower.", "In its magnetic order, a distortion shifts atoms by up to 0.04 Å, which is averaged out in the structure that is given.", "Without a U, the gap in r²SCAN of a compound with moments on an open d shell can be several times too narrow."]}, "run_times": {"this_property": ["r²SCAN finite-difference Γ-point phonons with their ground state (16 atoms, 5×5×5 k-mesh, spin-polarised): 2.8 min on 16 vCPUs (AMD EPYC).", "r²SCAN single point with Berry-phase polarisation, 13 runs (16 atoms, 180 k-points, spin-polarised): 7 to 42 s each on 16 vCPUs, summing to 5.2 min.", "HSE06 single point (16 atoms, 36 k-points, spin-polarised): 22 s on 16 vCPUs (AMD EPYC).", "HSE06 DFPT permittivity and Born charges with their ground state (16 atoms, 36 k-points, further k-points of its own for the field's response, spin-polarised): 30 min on 16 vCPUs (AMD EPYC).", "PBEsol+U single point (16 atoms, 60 k-points, spin-polarised): 8 s on 4 vCPUs (AMD EPYC).", "PBEsol+U single point (16 atoms, 216 k-points, spin-polarised): 10 s on 16 vCPUs (AMD EPYC).", "PBEsol+U relaxation (16 atoms, 60 k-points, spin-polarised, 6 steps): 12 s on 16 vCPUs (AMD EPYC).", "PBEsol+U single point with band energies, 3 runs (16 atoms, 216 k-points, spin-polarised): from 9 s (bands at 45 k-points) to 18 s (bands at 146 k-points) on 16 vCPUs (AMD EPYC), summing to 36 s.", "PBEsol+U DFPT Γ-point phonons, permittivity and Born charges with their ground state (16 atoms, 120 k-points, 448-point k-mesh for the density and further k-points of its own for the field's response, spin-polarised): 2.6 min on 16 vCPUs (AMD EPYC).", "Together these used 11 vCPU-hours."]}}